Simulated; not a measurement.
{"formula": "Ba2Pd2Ga3", "space_group": "C2/m", "property": "relaxed structure and formation energy", "method": {"name": "r²SCAN", "program": "dft", "known_error": "On alloys and other crystals with few anions or none in our tests, it missed measured formation enthalpies by 0.05 eV per atom and volumes by 1.5% on average. Its competing phases and elements may have used any of our builds. Put on one zero, their energies agreed within 0.13 meV per atom in nine of ten, but about one magnetic run in fifty ended in another state."}, "notes": ["A learned potential took the relaxation's first steps, and DFT finished it. No distortion of lower symmetry was looked for, except any that an order of spins or orbitals brings, so the crystal may be unstable against one.", "The hull is built from a list of measured and predicted phases of these elements, in the same method. Most of those were relaxed by a learned potential and then loosely by DFT, which in a few left the potential's cell as it was.", "In our tests the cohesive energies of 22 transition metals missed by 0.4 eV per atom on average, and a compound carries its elements' errors in proportion.", "The states at the Fermi level are averaged over about 0.1 eV.", "A label such as Ga1 counts that element's sites, in the structure's order.", "The formation energy is relative to bcc Ba, fcc Pd (ferromagnetic in r²SCAN, unlike the real metal; the moments lower that metal by about 10 meV per Pd atom) and α-Ga.", "Our list of phases has no other structure of this formula, so none was compared."], "values": {"formation_energy_eV_per_atom": -0.638, "energy_above_hull_meV_per_atom": 51, "cohesive_energy_eV_per_atom": 3.61, "band_gap_eV": 0.0, "states_at_fermi_level_per_eV_per_atom": 0.5, "unenhanced_sommerfeld_coefficient_mJ_per_K2_per_mol_of_atoms": 1.17, "density_g_per_cm3": 6.91, "volume_Å3_per_atom": 23.9, "magnetic_order": "none", "dimensions_of_bonding": 3, "is_polar": false, "nearest_neighbours_Å": {"Pd–Ga": 2.57, "Ba–Pd": 3.25}, "neighbours": {"Ba": "4 Pd (1 at 3.25, 2 at 3.45 and 1 at 3.61 Å), 8 Ga at 3.44 to 3.74 Å and 5 Ba (1 at 3.56, 2 at 3.96 and 2 at 4.18 Å)", "Pd": "5 Ga (2 at 2.57, 1 at 2.64 and 2 at 2.66 Å), 1 Pd at 2.98 Å and 4 Ba (1 at 3.25, 2 at 3.45 and 1 at 3.61 Å)", "Ga1": "4 Pd at 2.57 Å, 2 Ga at 2.92 Å and 6 Ba (2 at 3.73 and 4 at 3.74 Å)", "Ga2": "3 Pd (1 at 2.64 and 2 at 2.66 Å), 3 Ga (2 at 2.77 and 1 at 2.92 Å) and 5 Ba (2 at 3.44, 1 at 3.52 and 2 at 3.64 Å)"}, "lowest_mixture_of_other_formulas": [{"formula": "BaPdGa", "space_group": "P2_13", "share_of_atoms": 0.429, "formation_energy_eV_per_atom": -0.705, "structure_is_from": "Alexandria"}, {"formula": "BaPd2Ga2", "space_group": "P2_1/c", "share_of_atoms": 0.357, "formation_energy_eV_per_atom": -0.739, "structure_is_by_analogy": true}, {"formula": "BaGa2", "space_group": "P6/mmm", "share_of_atoms": 0.214, "formation_energy_eV_per_atom": -0.577, "structure_is_from": "the Materials Project"}], "energy_above_that_mixture_meV_per_atom": 51}, "structure": {"cell": {"a": 11.948, "b": 4.177, "c": 7.938, "beta": 122.38}, "sites": [["Ba", "4i", 0.3676, 0, 0.2454], ["Pd", "4i", 0.3763, 0, 0.7973], ["Ga", "2a", 0, 0, 0], ["Ga", "4i", 0.1602, 0, 0.4351]], "relaxed_in": "r²SCAN", "before_relaxation": {"source": "a calculated one from the Alexandria database", "space_group": "C2/m", "cell": {"a": 12.037, "b": 4.204, "c": 8, "beta": 121.84}, "sites": [["Ba", "4i", 0.367, 0, 0.2444], ["Pd", "4i", 0.3753, 0, 0.7972], ["Ga", "2a", 0, 0, 0], ["Ga", "4i", 0.1583, 0, 0.4358]]}}, "notes_on_the_results": {"notes": ["The relaxed crystal is itself among the listed phases, one from Alexandria.", "No lower state came from starting with parallel or opposed spins."]}, "run_times": {"relaxation_and_ground_state": ["The learned potential PET-MAD, first guess at the structure, which DFT may not use (7 atoms): 12 s on 4 vCPUs (AMD EPYC).", "r²SCAN single point, 8 runs (7 atoms): from 10 s (200 k-points, light settings) to 26 s (200 k-points, spin-polarised, light settings) on 4 vCPUs (AMD EPYC), summing to 2.1 min.", "r²SCAN single point, 5 runs: from 9 s (7 atoms, 576 k-points) to 14 s (14 atoms, 120 k-points, spin-polarised, light settings) on 16 vCPUs (AMD EPYC), summing to 54 s.", "r²SCAN relaxation (7 atoms, 240 k-points, 5 steps): 9 s on 16 vCPUs (AMD EPYC).", "r²SCAN single point with band energies (7 atoms, 288 k-points, bands at 377 k-points): 12 s on 16 vCPUs (AMD EPYC).", "Together these used 29 vCPU-minutes."]}}